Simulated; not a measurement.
{"formula": "Ta4Co5As5", "space_group": "I-4", "property": "point defect", "of": {"defect": "As vacancy", "site": ["As", "2c", 0, 0.5, 0.25]}, "method": {"name": "DD-RSH-CAM supercell at one k-point, with the atoms held where r²SCAN left them after a search in PBEsol, and corrected for its size", "program": "VASP 6.6.1, with our DFT code for the band gap and the permittivities, and pydefect 0.10.1 for the correction"}, "notes": ["The remaining notes are on the crystal's structure and ground state.", "The gap in r²SCAN is typically 20 to 30% too narrow, by our tests."], "caution": "Some of these results are doubtful; see the notes after them.", "values": {"stable_charges": null, "transition_levels": null}, "structure": {"cell": {"a": 8.854, "c": 5.656}, "sites": [["Ta", "8g", 0.0979, 0.2003, 0.2517], ["Co", "2a", 0, 0, 0], ["Co", "8g", 0.1061, 0.7095, 0.4876], ["As", "2c", 0, 0.5, 0.25], ["As", "8g", 0.0946, 0.2124, 0.7512]], "relaxed_in": "r²SCAN", "starting_structure": "a calculated one from the Open Quantum Materials Database"}, "ground_state": {"method": "r²SCAN", "program": "our DFT code", "energy_above_hull_meV_per_atom": 0, "magnetic_order": "none"}, "notes_on_the_results": {"notes": ["Charges from +3 to −3 were calculated, in a supercell of 56 atoms whose images lie 10.5 Å apart. There, at one mean-value k-point, away from Γ, VASP relaxed 18 defect structures with PBEsol, and then, with r²SCAN, the best at each charge that the defect held. A relaxation stops, often at its first step in the second functional, once it is predicted to gain under 4 meV more in the first or 8 meV in the second, and that gain is counted. One that runs out of steps may have up to 50 meV left. The size correction (after Kumagai and Oba) uses a static permittivity of 25. Of two sites it is on the one that is lowest at a charge of +1, by 0.05 eV in PBEsol. Its other charges were started only there, and on another site its levels may differ.", "VASP then ran DD-RSH-CAM on four of the defect's structures and on the perfect cell, with the atoms held. Those are the states that were stable in r²SCAN or might become so, and the hybrid hasn't tested any other charge. The valence-band top is the perfect cell's highest level, moved by r²SCAN's step from its k-point to the true top, and the gap of 1.6 eV is DD-RSH-CAM's by our DFT code. These values leave out spin–orbit coupling, which narrows the ground state's gap by 0.02 eV. DD-RSH-CAM's share of exact exchange falls from 100% at short range to 6% at long range, which is the inverse of the crystal's electronic permittivity, and is half way between at 0.3 Å. Where a band edge is made of d levels whose shell isn't full, DD-RSH-CAM's gap can be far too wide: by 1 to 3 eV in the monoxides from MnO to NiO (Liu et al., 2020, J. Phys.: Condens. Matter 32, 015502). In our tests it is 0.7 eV too wide in TiO₂, whose shell is empty, and in LiCoO₂, whose cobalt has no moment, it is 6.5 eV where HSE06 gives 4.2.", "Its levels in DD-RSH-CAM aren't settled, since not every run finished soundly.", "Counting from the valence-band top, the study from r²SCAN's energies, in HSE06's gap of 1.9 eV, has (+1/0) at 1.18 eV; (0/−1) at 1.37 eV; (−1/−2) at 1.59 eV. That puts (+1/0) 0.70 eV, (0/−1) 0.52 eV and (−1/−2) 0.29 eV below HSE06's conduction-band bottom.", "These further numbers aren't settled. A state at a charge of 0 isn't counted, since some of the charge is in a band. If it is counted, then by DD-RSH-CAM's own states, at +1, 0 and −1, the charge is 0 throughout the gap. The energy of so spread an electron depends on the cell. At its one k-point, the perfect crystal's lowest empty level lies 0.16 eV above the conduction-band bottom, and the electron gains up to 0.12 eV by exchange with itself."], "on_the_method": {"known_error": "This sort of defect wasn't checked systematically, but donors' levels deeper than 0.1 eV were 0.4 eV from measured ones on average, and anion vacancies' 0.2 eV."}}, "run_times": {"this_property": ["Our DFT code, r²SCAN DFPT permittivity and Born charges with their ground state (14 atoms, 96 k-points, further k-points of its own for the field's response): 16 s on 16 vCPUs (AMD EPYC).", "Our DFT code, RPA@r²SCAN dielectric matrix at one q-point with its ground state (14 atoms, 3 k-points, 925 empty bands, 150 eV screening cutoff): 36 s on 16 vCPUs (Intel Xeon).", "Our DFT code, DD-RSH-CAM single point (14 atoms, 81 k-points): 3.0 min on 16 vCPUs (Intel Xeon).", "Our DFT code, DD-RSH-CAM's screened stand-in single point with band energies (14 atoms, 81 k-points, bands at 7 k-points): 3.3 min on 16 vCPUs (AMD EPYC).", "Our DFT code, r²SCAN single point (14 atoms, 45 k-points): 15 s on 4 vCPUs (AMD EPYC).", "Our DFT code, HSE06 single point with band energies (14 atoms, 81 k-points, bands at 7 k-points): 3.9 min on 16 vCPUs (AMD EPYC).", "Our DFT code, r²SCAN single point with band energies (14 atoms, 5×5×5 k-mesh, bands at 4 k-points): 26 s on 4 vCPUs (AMD EPYC).", "Our DFT code, r²SCAN DFPT Γ-point phonons, permittivity and Born charges with their ground state (14 atoms, 96 k-points, further k-points of its own for the field's response): 77 s on 16 vCPUs (AMD EPYC).", "pydefect, finite-size charge corrections, 25 runs: 2 to 4 s each on 4 vCPUs (AMD EPYC), summing to 62 s.", "Its runs, timed or not, include those on the perfect crystal, and the semilocal search for the defect's structures."]}}